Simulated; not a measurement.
{"material": "amorphous Si₉₁B₉ oxynitride with 38% N", "family": "silicate glasses and oxynitrides", "design": {"base": "Si", "second": "B", "second_percent": 9, "third": null, "third_percent": 0, "fourth": null, "fourth_percent": 0, "nitrogen": 38}, "nominal_atomic_percent": {"B": 3.41, "N": 23.62, "O": 38.54, "Si": 34.43}, "method": "One cell of this glass, which learned potentials quenched from the melt and DFT then relaxed. One cell's values scatter about the glass's. Springs kept the hot anions from pairing. So fast a quench leaves more disorder than a real glass has, and the composition may really crystallise or unmix. VASP then calculated the cells in r²SCAN+rVV10 at one k-point, without spin. A cell counts as relaxed if no force is over 0.15 eV/Å. A learned potential proposes how the ions follow a strain or a field, and directions in which it slides are pinned. That can leave one cell's modulus a fifth too high. The moduli are Voigt's averages, an upper bound. Neighbours are counted within 1.32 times the cation's usual distance to its three nearest anions, and their means are over the cations. The mean bond length averages each kind of bond's median. The formation energy is from the elements' crystals and molecules, whose runs had their own cutoff and k-meshes, with no correction. The electrons' responses are plain r²SCAN's. The spectrum is of independent electrons on a finer mesh, with the empty bands raised by HSE06's shift. Tauc's line is fitted where α is 30,000 to 200,000 per cm, and no gap is given where it ends well below the cells' lowest transitions. The index is at 633 nm, from ε∞ in a finite field, with that spectrum's dispersion.", "check_against_measurements": {"summary": "Against measurements on dense films and bulk glasses of oxides and oxynitrides, this method's mean error, and its root-mean-square error in a change, were: density 1% low and 5% (45 cases); Young's modulus 18% low and 21% (29 cases); index 1% high and 3% (34 cases); dielectric constant κ 3% low and 37% (76 cases); Tauc gap 13% low and 23% (31 cases, and 1 with no value). Over amorphous materials of all sorts, they were 1% high and 2% for 50 bond lengths, and 1% high and 13% for 53 coordination numbers. No formation energy or thermal conductivity was compared.", "properties": {"density": {"bar": "met", "least_change_taken_as_resolved": "12%"}, "Young's modulus": {"bar": "missed, with an error in a change of 21% (23% among films), against a bar of 11% and 64% for predicting no change", "least_change_taken_as_resolved": "26%"}, "refractive index": {"bar": "missed, with an error in a change of 4.1% among films, against a bar of 3.5% and 19% for predicting no change", "least_change_taken_as_resolved": "7%"}, "dielectric constant κ": {"bar": "missed, with an error in a change of 37% (45% among films), against a bar of 15% and 90% for predicting no change", "least_change_taken_as_resolved": "57%"}, "Tauc gap": {"bar": "missed, with an error in a change of 23%, against a bar of 9% and 39% for predicting no change", "least_change_taken_as_resolved": "26%"}, "mean bond length": {"bar": "missed, with an error in a change of 2.7% among films, against a bar of 2% and 22% for predicting no change", "least_change_taken_as_resolved": "4%"}, "mean coordination number": {"bar": "missed, with an error in a change of 13% (15% among films), against a bar of 10% and 69% for predicting no change", "least_change_taken_as_resolved": "17%"}}}, "caution": "Some of these results are doubtful; see the notes after them.", "atoms_in_the_cell": {"B": 3, "N": 23, "O": 38, "Si": 34}, "density_g_per_cm3": 2.205, "youngs_modulus_gpa": 84.886, "mean_coordination": 3.838, "mean_bond_length_angstrom": 1.652, "formation_energy_ev_per_atom": -2.046, "static_dielectric_constant": 4.412, "refractive_index": 1.598, "tauc_gap_ev": 4.469, "bulk_modulus_gpa": 65.235, "shear_modulus_gpa": 33.078, "electronic_dielectric_constant": 2.506, "hse06_gap_between_levels_at_gamma_ev": 3.478, "failures": [], "structure_from_the_learned_potential": {"cubic_cell_side_angstrom": 11.315, "positions_angstrom": {"B": [[6.135, 1.255, 7.785], [7.906, 10.68, 1.816], [10.697, 0.085, 5.588]], "N": [[5.094, 8.032, 1.617], [9.926, 3.916, 4.117], [6.614, 10.362, 2.433], [0.104, 6.343, 4.825], [7.903, 7.816, 2.347], [8.884, 8.895, 4.78], [10.802, 8.504, 2.776], [0.454, 1.022, 5.565], [2.698, 1.775, 5.748], [9.761, 10.94, 6.6], [2.595, 8.77, 0.665], [10.394, 8.119, 7.074], [6.254, 6.963, 9.009], [2.502, 0.486, 0.422], [3.742, 4.113, 10.063], [8.057, 4.91, 2.219], [4.881, 0.805, 7.227], [4.842, 10.535, 0.275], [8.3, 5.354, 8.736], [6.289, 8.081, 4.177], [6.463, 4.265, 9.917], [4.523, 1.174, 2.324], [10.352, 5.174, 6.736]], "O": [[5.527, 7.451, 6.57], [10.757, 10.715, 4.379], [9.488, 8.976, 0.068], [8.415, 6.215, 4.65], [2.908, 3.145, 1.237], [10.502, 3.92, 9.152], [9.079, 10.508, 2.455], [3.438, 11.056, 9.223], [4.526, 8.359, 10.219], [5.035, 5.657, 4.854], [3.636, 3.311, 7.614], [1.714, 7.025, 2.661], [6.055, 2.566, 8.388], [1.888, 1.412, 3.036], [3.724, 8.142, 4.813], [0.274, 10.173, 0.81], [7.328, 0.677, 7.786], [7.66, 6.524, 11.285], [9.041, 10.867, 9.41], [6.22, 4.871, 7.085], [0.989, 2.388, 8.021], [5.407, 9.64, 8.211], [7.144, 9.19, 10.193], [2.338, 5.742, 0.437], [1.284, 8.631, 4.886], [0.929, 3.739, 5.663], [7.967, 11.082, 0.497], [3.14, 9.85, 6.784], [5.13, 2.996, 5.567], [8.027, 9.45, 7.427], [3.944, 5.915, 7.919], [1.638, 4.86, 8.509], [4.797, 1.702, 10.494], [2.655, 10.684, 4.393], [1.226, 3.462, 10.627], [8.466, 3.236, 7.568], [7.226, 4.002, 4.645], [0.299, 7.482, 0.465]], "Si": [[4.18, 10.615, 7.794], [9.327, 9.197, 6.429], [7.225, 5.86, 9.901], [10.961, 4.615, 5.135], [4.092, 2.195, 6.503], [5.331, 11.226, 1.755], [5.091, 7.315, 5.019], [5.893, 8.595, 9.369], [2.984, 1.606, 1.837], [5.485, 6.325, 7.679], [1.179, 2.32, 6.391], [9.835, 9.663, 3.614], [7.945, 7.643, 4.117], [3.913, 0.326, 10.666], [7.211, 3.959, 8.337], [1.835, 10.269, 0.646], [7.871, 6.33, 1.549], [2.543, 4.145, 0.009], [8.504, 4.682, 3.819], [3.225, 4.604, 8.489], [1.792, 7.161, 1.046], [10.75, 8.739, 1.057], [9.515, 4.488, 8.002], [8.45, 10.02, 10.662], [0.738, 3.61, 9.083], [4.352, 8.846, 0.429], [5.906, 4.388, 5.394], [5.169, 3.175, 9.895], [2.706, 9.315, 5.269], [6.313, 8.594, 2.534], [8.569, 10.944, 7.84], [0.648, 7.578, 3.782], [1.91, 0.813, 4.569], [10.676, 6.752, 6.307]]}}, "structure_relaxed_by_dft": {"cubic_cell_side_angstrom": 11.303, "positions_angstrom": {"B": [[6.127, 1.243, 7.769], [7.909, 10.675, 1.833], [10.687, 0.085, 5.596]], "N": [[5.075, 8.041, 1.644], [9.909, 3.884, 4.133], [6.612, 10.352, 2.422], [0.107, 6.326, 4.814], [7.903, 7.803, 2.353], [8.89, 8.869, 4.786], [10.798, 8.492, 2.775], [0.442, 1.031, 5.566], [2.693, 1.772, 5.727], [9.749, 10.922, 6.6], [2.591, 8.779, 0.657], [10.427, 8.117, 7.063], [6.259, 6.96, 8.983], [2.496, 0.506, 0.417], [3.735, 4.114, 10.054], [8.074, 4.898, 2.206], [4.871, 0.8, 7.219], [4.826, 10.531, 0.281], [8.296, 5.349, 8.72], [6.296, 8.075, 4.18], [6.45, 4.262, 9.89], [4.503, 1.173, 2.328], [10.344, 5.172, 6.726]], "O": [[5.508, 7.457, 6.558], [10.774, 10.678, 4.4], [9.459, 8.961, 0.089], [8.394, 6.189, 4.65], [2.917, 3.158, 1.245], [10.482, 3.893, 9.137], [9.078, 10.503, 2.481], [3.424, 11.044, 9.217], [4.528, 8.329, 10.224], [5.022, 5.66, 4.841], [3.624, 3.297, 7.615], [1.729, 7.032, 2.652], [6.05, 2.564, 8.366], [1.863, 1.408, 3.019], [3.725, 8.155, 4.785], [0.261, 10.169, 0.806], [7.321, 0.666, 7.795], [7.634, 6.511, 11.278], [9.039, 10.849, 9.411], [6.218, 4.874, 7.058], [0.99, 2.378, 8.013], [5.393, 9.632, 8.213], [7.125, 9.198, 10.195], [2.335, 5.746, 0.432], [1.283, 8.602, 4.89], [0.946, 3.748, 5.659], [7.974, 11.086, 0.513], [3.125, 9.849, 6.771], [5.12, 2.996, 5.565], [8.038, 9.412, 7.436], [3.939, 5.898, 7.894], [1.624, 4.855, 8.503], [4.809, 1.701, 10.478], [2.628, 10.67, 4.369], [1.229, 3.455, 10.623], [8.457, 3.236, 7.538], [7.2, 3.99, 4.612], [0.3, 7.482, 0.451]], "Si": [[4.167, 10.604, 7.789], [9.338, 9.176, 6.429], [7.218, 5.853, 9.881], [10.952, 4.603, 5.131], [4.081, 2.188, 6.495], [5.314, 11.211, 1.767], [5.085, 7.323, 5.004], [5.887, 8.584, 9.363], [2.969, 1.615, 1.828], [5.476, 6.327, 7.66], [1.182, 2.323, 6.383], [9.841, 9.646, 3.623], [7.945, 7.626, 4.119], [3.906, 0.335, 10.657], [7.203, 3.949, 8.316], [1.822, 10.279, 0.635], [7.872, 6.324, 1.548], [2.543, 4.15, 0.016], [8.5, 4.663, 3.817], [3.211, 4.598, 8.484], [1.798, 7.172, 1.032], [10.738, 8.73, 1.057], [9.506, 4.484, 7.99], [8.435, 10.019, 10.668], [0.733, 3.597, 9.083], [4.347, 8.845, 0.436], [5.89, 4.385, 5.375], [5.158, 3.175, 9.874], [2.695, 9.309, 5.259], [6.314, 8.594, 2.538], [8.56, 10.923, 7.842], [0.654, 7.564, 3.769], [1.889, 0.814, 4.55], [10.691, 6.743, 6.304]]}}, "notes_on_the_results": {"known_limit": "Over the 6 cells of amorphous Si₉₁B₉ oxynitride with 38% N, 5 of the 20 B atoms have only two neighbours. The learned potential's fast quench often leaves such atoms, so boron's coordination here, and the properties that depend on it, needn't be a real glass's."}, "run_times": ["melt and quench on the learned potential PET-MAD-S 1.6 (with VASP's single points, to correct its pressure), 6 runs (98 to 100 atoms): 4,871 to 7,073 s each on 4 vCPUs (AMD EPYC).", "r²SCAN+rVV10 relaxation in VASP, 6 runs (98 to 100 atoms): 173 to 538 s each on 16 vCPUs (AMD EPYC, Intel Xeon).", "r²SCAN response to a field in VASP, 4 runs (98 to 100 atoms): 645 to 1,635 s each on 16 vCPUs (AMD EPYC, Intel Xeon).", "r²SCAN+rVV10 force constants in VASP, 4 runs (98 to 100 atoms): 393 to 530 s each on 16 vCPUs (AMD EPYC, Intel Xeon).", "r²SCAN+rVV10 elastic constants in VASP, 6 runs (98 to 100 atoms): 638 to 1,692 s each on 16 vCPUs (AMD EPYC, Intel Xeon).", "HSE06 levels in VASP, 4 runs (98 to 100 atoms): 102 to 399 s each on 16 vCPUs (AMD EPYC, Intel Xeon).", "r²SCAN optical spectrum in VASP, 4 runs (98 to 100 atoms): 294 to 815 s each on 16 vCPUs (AMD EPYC, Intel Xeon).", "r²SCAN response to a field in VASP (again, by damped steps, as the Born charges had missed their sum rule), 2 runs (98 to 100 atoms): 1,176 to 2,741 s each on 16 vCPUs (Intel Xeon)."]}